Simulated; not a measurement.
{"formula": "Ce3UO8", "space_group": "R-3m", "property": "band gap", "method": {"name": "HSE06, without phonons or spin–orbit coupling", "program": "dft"}, "notes": ["HSE06 exaggerates a metal's splitting of the spins, and can make a half-metal of one that really has no such gap, or no moments.", "The calculation keeps the crystal's symmetry, so it could miss a gap that needs orbitals or charges to order, or atoms to pair.", "The remaining notes are on the crystal's structure and ground state.", "The ground state's moments on uranium are the spins alone, without the orbital moments that spin–orbit coupling brings. The real moments on uranium, and their order, may be quite different, or they may vanish.", "r²SCAN+U can choose the wrong magnetic order, or give one to a crystal that really has none."], "caution": "Some of these results are doubtful; see the notes after them.", "structure": {"cell": {"a": 3.891, "c": 37.265}, "sites": [["Ce", "3a", 0, 0, 0], ["Ce", "6c", 0, 0, 0.2502], ["U", "3b", 0, 0, 0.5], ["O", "6c", 0, 0, 0.0635], ["O", "6c", 0, 0, 0.1833], ["O", "6c", 0, 0, 0.3128], ["O", "6c", 0, 0, 0.4429]], "relaxed_in": "r²SCAN+U (U = 1 eV on Ce and 1 eV on uranium)", "starting_structure": "a calculated one from the Alexandria database"}, "values": {"band_gap_eV": 0.0, "gap_of_one_spin_eV": 3.76, "sizes_of_the_largest_moments_within_atomic_spheres_μB": {"U": 0.87, "Ce": 0.49}}, "ground_state": {"method": "r²SCAN+U", "program": "dft", "energy_above_hull_meV_per_atom": 3, "band_gap_eV": 0.0, "band_gap_with_spin_orbit_eV": 0.0, "magnetic_order": "ferromagnetic", "kind_of_order_is_decided_in_this_method": false}, "notes_on_the_results": {"notes": ["It is a half-metal in HSE06: the minority spin has a gap of 3.76 eV, with the Fermi level about 2.8 eV above the gap's lower edge.", "HSE06's state is the lower of two that were found with the d or f orbitals filled differently, by 5 meV per atom.", "In r²SCAN+U it is a half-metal too.", "The remaining notes are on the crystal's structure and ground state.", "The magnetic order is undecided, since the lowest states are too close to rank with confidence.", "An order of the f orbitals strains the crystal by up to 0.7%, which is averaged out in the structure that is given.", "The crystal comes out as a metal with its U, which suits insulators: a U favours moments, and an order of charges or orbitals that would open a gap can be missed."], "on_the_method": {"known_error": "In our tests HSE06 and r²SCAN disagreed on which magnets are half-metals, as on Co₂MnSi and Co₂FeSi, and we have no test of one spin's gap against measurement."}}, "run_times": {"this_property": ["HSE06 single point with band energies, 2 runs (12 atoms, 98 k-points, bands at 9 k-points, spin-polarised): 8.5 to 14 min each on 16 vCPUs (Intel Xeon).", "PBEsol+U single point, 3 runs (12 atoms, 15 k-points, spin-polarised): 10 to 27 s each on 4 vCPUs (Intel Xeon), summing to 57 s.", "PBEsol+U search for the lowest filling of the orbitals (12 atoms, 15 k-points, spin-polarised, light settings): 54 s on 4 vCPUs (Intel Xeon).", "Together these used 6.0 vCPU-hours."]}}